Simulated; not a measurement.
{"fragment": "AlH2(acac)", "formula": "AlC5H9O2", "abbreviations": {"acac": "acetylacetonate, C5H7O2"}, "face": "NiAl(100)", "about": "Part of a network of reactions for the thermal atomic layer deposition of NiAl on itself. The slab was cut from the crystal at rev-vdW-DF2's lattice (a = 2.881 Å), and is 8.6 Å thick, with its lowest 57% of atoms held and Al outermost. In rev-vdW-DF2 its surface energy is 26% above that of the lowest face that was tried, (110), at chemical potentials midway between those of the film's equilibria with its two neighbouring solids. In rev-vdW-DF2's tests of this slab with Cl, CO and an adatom, a finer k-mesh than the energies' moved an energy of adsorption by up to 0.02 eV (1.4%), a wider cell (where the site was the same) by 0.007 eV (0.4%), and more held layers by 0.03 eV (1.9%), where the percentages are of those energies' mean size.", "method": "Plane-wave PAW DFT. rev-vdW-DF2 made the structures and vibrations, from starts that learned potentials proposed, and r²SCAN+rVV10, optB88-vdW and RPBE are single points on those structures. optB88-vdW is close kin to rev-vdW-DF2, so their agreement shows little, and RPBE has no dispersion, so it binds large fragments too weakly. A star marks what is adsorbed. Each fragment is alone in its cell on a clean face, where a film that grows is crowded and rough. Energies are electronic, with no zero-point energy unless they say so. The slab is Al48Ni36, with its lowest 48 atoms held, in a cell of 1.00 nm² by 27.5 Å, with a dipole correction. Its k-mesh is 2×2 shifted for structures and 3×3 shifted for energies, which are extrapolated from a Gaussian smearing of 0.2 eV. Each energy had a search for lower electronic states. rev-vdW-DF2's also tested for a magnet, and the other methods have spin only where it found one. Free molecules and solids were relaxed in rev-vdW-DF2 too, in cells and meshes of their own, and each method has one cutoff for them and the slab. Atoms count as bonded within 1.22 times the sum of their covalent radii plus 0.1 Å, and hollows of different stacking aren't told apart. Wavenumbers are with the slab held still, so by the reduced mass the stretch of a bond to one of its atoms is too low, by up to about half where that atom is much the lighter.", "search": "The learned potential PET-MAD relaxed 112 starts, which were made by docking it at random sites. It then tried 96 changes to the lowest. Another learned potential relaxed 144 more starts. DFT relaxed 6 of the proposed structures.", "known_errors": ["Against 9 binding energies of H, O and small molecules on Ru, Rh and Ir, derived from measurements, the mean absolute error was 0.33 eV (29% of the mean size) in rev-vdW-DF2, 0.49 (43%) in r²SCAN+rVV10, 0.33 (29%) in optB88-vdW and 0.29 (25%) in RPBE. In rev-vdW-DF2, all of them were too strong. RPBE's error is mostly that of NH₃ and two alkanes, which it binds too weakly or not at all. In rev-vdW-DF2, 7 differences between them of over 0.2 eV (0.61 on average) were 25% off, and 100% had the right sign. So rev-vdW-DF2 missed our pass mark (0.2 eV and 25%, with differences under 50% off and 85% right in sign). Trends between faces are barely tested. No measured case had a halogen, a precursor or a large ligand, or was on Mo or a compound.", "In all 26 whole reactions that were checked against tabulated enthalpies (of metal halides, carbonyls and RuO₄), all four methods put the way from the gaseous precursor to the film too far uphill, by a mean 1.6 to 1.9 eV a molecule (47% to 57% of the mean size). Their spread doesn't show this error, and how it's shared among the steps is unknown.", "A random 75 early fragments were searched again, about three times as hard and from another seed. In rev-vdW-DF2 that found a state over 0.1 eV lower (3% of a mean formation energy) in 6 of them, by at most 0.8 eV. The larger ones among them had had about 50 to 65 starts on PET-MAD, where later ones have 112."], "first_starts_that_became_something_else_on_PET-MAD": {"AlH(acac)* + H*": 12, "Al(acac)* + 2 H*": 2}, "adsorption_energy_eV": {"reaction": "AlH2(acac)(g) → AlH2(acac)*", "rev-vdW-DF2": -3.68, "r²SCAN+rVV10": -4.03, "optB88-vdW": -3.78, "RPBE": -1.98, "range": "2.05 eV, 61% of their mean size (0.35 eV without RPBE)", "signs": "agree"}, "formation_energy_eV": {"reaction": "Al(solid) + 5 CH4(g) + 2 H2O(g) → AlH2(acac)* + 7.5 H2(g)", "rev-vdW-DF2": 0.56, "r²SCAN+rVV10": 0.9, "optB88-vdW": 0.11, "RPBE": 3.2, "range": "3.09 eV, 259% of their mean size (0.79 eV without RPBE)", "signs": "agree"}, "desorption": {"about": "Whole, by detailed balance with an ideal gas, assuming that every collision sticks with no barrier, on 15 sites a nm². It may react sooner. The adsorbate's atoms vibrate harmonically on a rigid slab, with imaginary modes and those under 50 cm⁻¹ raised to that, which understates the entropy of what is loosely bound.", "°C": [200, 300, 400], "rev-vdW-DF2_zero_point_change_on_adsorbing_eV": -0.03, "free_energy_of_adsorption_at_10_Pa_eV": {"rev-vdW-DF2": [-2.15, -1.82, -1.5], "r²SCAN+rVV10": [-2.5, -2.17, -1.85], "optB88-vdW": [-2.24, -1.92, -1.6], "RPBE": [-0.45, -0.13, 0.19]}, "log10_rate_constant_per_s": {"rev-vdW-DF2": [-19.0, -12.2, -7.5], "r²SCAN+rVV10": [-22.7, -15.3, -10.1], "optB88-vdW": [-20.1, -13.1, -8.2], "RPBE": [-1.0, 2.7, 5.2], "range": [21.7, 18.0, 15.3], "range_without_RPBE": [3.7, 3.1, 2.6]}}, "in_rev-vdW-DF2": {"bonded": "Al to 4 Al; O to 1 Al (×2); C to 1 Al; H to 1 Al", "bonds_to_the_slab_Å": {"Al1–Al(s)": [2.79, 2.84, 3.08, 3.12], "O7–Al(s)": [1.87], "C10–Al(s)": [2.14], "O15–Al(s)": [1.83], "H17–Al(s)": [1.66]}, "own_bonds_Å": {"C2–C6": 1.49, "Al1–O7": 1.94, "C6–O7": 1.4, "C6–C8": 1.36, "C8–C10": 1.48, "C10–C11": 1.52, "Al1–O15": 1.93, "C10–O15": 1.49, "Al1–H16": 1.59}, "bader_charge_e": -2.16, "bader_charges_e": {"Al1": 1.86, "C2": 0.03, "C6": 0.39, "O7": -1.44, "C8": -0.09, "C10": -0.12, "C11": 0.03, "O15": -1.42}, "work_function_eV": {"clean": 4.22, "with_it": 4.0}, "largest_move_of_a_slab_atom_Å": 0.17, "wavenumbers_cm-1": "85 97 117 143 184 196 224 236 251 262 268 315 349 382 414 455 482 500 552 570 590 602 655 706 730 830 863 923 989 1004 1011 1051 1140 1163 1275 1347 1357 1404 1413 1419 1436 1554 1583 1852 2893 2909 2956 2969 2994 3027 3060", "poses_and_their_eV_above_it_on_the_structures_mesh": [["Al to 4 Al; O to 1 Al (×2); C to 1 Al; H to 1 Al", 0.0], ["Al to 4 Al; C to 1 Al; O to 1 Al (×2); H to 1 Al", 0.01], ["Al to 4 Al and 1 Ni; C to 1 Al; O to 1 Al (×2); H to 1 Al (×2)", 0.28], ["Al to 1 Al; C to 1 Al (×2); O to 1 Al; H to 1 Al", 0.45], ["Al to 4 Al; C to 1 Al (×2); O to 1 Al; H to 1 Al (×2)", 0.61], ["Al to 4 Al; C to 1 Al (×3); O to 1 Al; H to 1 Al (×2)", 0.77]], "structure_Å": "Al1 0.00 0.00 2.12; C2 0.89 -3.77 3.16; H3 1.38 -3.20 3.96; H4 1.69 -4.14 2.49; H5 0.36 -4.63 3.59; C6 -0.05 -2.87 2.42; O7 0.60 -1.82 1.78; C8 -1.41 -2.96 2.46; H9 -1.82 -3.81 3.02; C10 -2.41 -1.99 1.97; C11 -3.49 -1.73 3.01; H12 -3.06 -1.30 3.93; H13 -4.23 -1.01 2.62; H14 -4.01 -2.66 3.26; O15 -1.75 -0.67 1.68; H16 0.14 0.21 3.69; H17 2.01 0.31 1.69; Al(s) -1.71 -0.33 -0.12; Al(s) 0.76 -2.02 -0.08; Al(s) -0.14 1.95 0.13; Al(s) 2.31 0.42 0.06; Al(s) -3.17 -2.70 0.10"}, "notes_on_the_results": {"doubts": ["It is 0.28 eV higher in rev-vdW-DF2 in the lowest pose found with no bond past the usual limit."]}, "run_times": ["a search for a fragment's poses with the learned potential PET-MAD (101 atoms): 749 s on 16 vCPUs (AMD EPYC).", "relaxations with a learned potential, and not DFT (101 atoms): 14 s on one shared H100.", "rev-vdW-DF2 relaxation of a slab, 7 runs (84 to 101 atoms): 53 to 148 s each on 16 vCPUs (AMD EPYC, Intel Xeon).", "rev-vdW-DF2 single point on a slab, with a search for lower electronic states, 3 runs (84 to 101 atoms): 37 to 256 s each on 16 vCPUs (AMD EPYC, Intel Xeon).", "r²SCAN+rVV10 single point on a slab, with a search for lower electronic states, 2 runs (84 to 101 atoms): 130 to 167 s each on 16 vCPUs (AMD EPYC).", "optB88-vdW single point on a slab, with a search for lower electronic states, 2 runs (84 to 101 atoms): 73 to 148 s each on 16 vCPUs (Intel Xeon).", "RPBE single point on a slab, with a search for lower electronic states, 2 runs (84 to 101 atoms): 44 to 130 s each on 16 vCPUs (AMD EPYC, Intel Xeon).", "rev-vdW-DF2 force constants of an adsorbate by finite differences in the DFT code, 3 runs (101 atoms): 604 to 1,289 s each on 16 vCPUs (AMD EPYC, Intel Xeon)."]}